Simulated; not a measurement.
{"formula": "AgNO3", "space_group": "R3c", "property": "effective masses", "method": {"name": "r²SCAN without spin–orbit coupling or phonons, as the bare bands' conductivity masses, averaged over each edge's carriers at 300 K", "program": "The DFT code and BoltzTraP2 26.3.1"}, "notes": ["A carrier's mass is the harmonic mean over directions.", "The distance to the next band is the least at one k-point, among the states within 0.1 eV of the edge.", "Coordinates of k are in the reciprocal axes of the conventional cell.", "The remaining notes are on the crystal's structure and ground state.", "r²SCAN puts Cu's and Ag's filled d levels too high, so such a compound's gap is typically 0.8 to 1.5 eV too narrow, and can close."], "caution": "Some of these results are doubtful; see the notes after them.", "structure": {"cell": {"a": 5.155, "c": 16.389}, "sites": [["Ag", "6a", 0, 0, 0], ["N", "6a", 0, 0, 0.2246], ["O", "18b", 0.1264, 0.398, 0.3906]], "relaxed_in": "r²SCAN", "starting_structure": "a calculated one from the Materials Project"}, "values": {"electron_mass_mₑ": 1.5, "electron_masses_by_direction_mₑ": {"in the ab plane": 1.1, "along c": 7.0}, "electron_density_of_states_mass_mₑ": 2.0, "effective_density_of_conduction_states_at_300_K_per_cm3": 7e+19, "conduction_bottom_at": "Γ", "distance_to_the_next_conduction_band_eV": 0.17, "hole_mass_mₑ": 4.8, "hole_masses_by_direction_mₑ": {"in the ab plane": 3.3, "along c": 40}, "hole_density_of_states_mass_mₑ": 20, "effective_density_of_valence_states_at_300_K_per_cm3": 2.2e+21, "valence_top_at": "near k = (0.29, 0.29, 0)", "distance_to_the_next_valence_band_eV": 0.0}, "ground_state": {"method": "r²SCAN", "program": "dft", "energy_above_hull_meV_per_atom": 0, "magnetic_order": "none"}, "notes_on_the_results": {"on_the_method": {"known_error": "We have no test on bands as narrow as its holes', whose masses depend strongly on the functional, and whose real carriers often hop as small polarons, while in our tests the electrons' masses of 12 semiconductors were 8% off HSE06's."}}, "run_times": {"this_property": ["r²SCAN single point with band energies, 2 runs (10 atoms, 108 k-points): 3 s (bands at 1 k-point) and 7 s (bands at 55 k-points) on 4 vCPUs (AMD EPYC).", "r²SCAN single point with band energies, 4 runs (10 atoms, 108 k-points): from 8 s (bands at 207 k-points) to 14 s (bands at 283 k-points) on 16 vCPUs, summing to 44 s.", "BoltzTraP2, band interpolation and Boltzmann transport (10 atoms, 6 bands, 505 irreducible k-points): 10 s on 4 vCPUs (AMD EPYC).", "Together these used 13 vCPU-minutes."]}}